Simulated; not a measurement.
{"formula": "SrIn2S4", "space_group": "Fddd", "property": "point defect", "of": {"defect": "Mg on In's site", "site": ["In", "32h", 0.0911, 0, 0.9464]}, "method": {"name": "HSE06 supercell at one k-point, with the atoms held where r²SCAN+rVV10 left them after a search in PBEsol, and corrected for its size", "program": "VASP 6.6.1, with our DFT code for the band gap and the permittivities, and pydefect 0.10.1 for the correction", "known_error": "Only two deep acceptors' levels were checked, which were 0.06 and 0.13 eV deeper than measured; it binds localised holes less deeply than our study in r²SCAN, by up to 2 eV in the widest gaps."}, "notes": ["Only the nearest neighbours are listed, so longer bonds may be left out.", "The remaining notes are on the crystal's structure and ground state.", "The gap in r²SCAN+rVV10 is typically 20 to 30% too narrow, by our tests."], "caution": "Some of these results are doubtful; see the notes after them.", "values": {"host_band_gap_eV": 3.22, "stable_charges": [0, -1], "further_charges_may_be_stable": true, "transition_levels": [{"charges": "0/-1", "above_valence_band_eV": null, "below_conduction_band_eV": null}]}, "structure": {"origin_choice": 2, "cell": {"a": 13.066, "b": 20.901, "c": 21.098}, "sites": [["Sr", "8a", 0.125, 0.125, 0.125], ["Sr", "8b", 0.125, 0.125, 0.625], ["Sr", "16f", 0.125, 0.3717, 0.125], ["In", "32h", 0.0911, 0, 0.9464], ["In", "32h", 0.1242, 0.2507, 0.488], ["S", "32h", -0.0011, 0.0895, 0.9997], ["S", "32h", 0.006, 0.0016, 0.1565], ["S", "32h", 0.0014, 0.0888, 0.5], ["S", "32h", 0.0182, -0.0014, 0.6628]], "relaxed_in": "r²SCAN+rVV10", "starting_structure": "a measured one from the Crystallography Open Database"}, "ground_state": {"method": "r²SCAN+rVV10", "program": "our DFT code", "energy_above_hull_meV_per_atom": 0, "magnetic_order": "none"}, "notes_on_the_results": {"notes": ["Charges from +1 to −1 were calculated, in a supercell of 56 atoms whose images lie 12.3 Å apart. There, at one mean-value k-point, away from Γ, VASP relaxed ten defect structures with PBEsol, and then, with r²SCAN+rVV10, the best at each charge that the defect held. A relaxation stops, often at its first step in the second functional, once it is predicted to gain under 4 meV more in the first or 8 meV in the second, and that gain is counted. One that runs out of steps may have up to 50 meV left. The size correction (after Kumagai and Oba) uses a static permittivity of 8.1 to 10.9 by axis. Of two sites it is on the one that is lowest at a charge of −1, by 0.07 eV in PBEsol. Its other charges were started only there, and on another site its levels may differ.", "VASP then ran HSE06 on two of the defect's structures and on the perfect cell, with the atoms held. Those are the states that were stable in r²SCAN or might become so, and the hybrid hasn't tested any other charge. The valence-band top is the perfect cell's highest level, moved by r²SCAN's step from its k-point to the true top, and the gap of 3.2 eV is HSE06's by our DFT code.", "As the Fermi level rises through the gap, the defect's charge goes from 0 to −1. (0/−1) isn't settled: at a charge of 0, the study in r²SCAN, with self-interaction taken out, traps its hole, and the hybrid binds it less than that study does, and by under 0.6 eV if at all, on a structure from that study. It isn't known whether the defect can turn positive.", "Counting from the valence-band top, the study from r²SCAN+rVV10's energies, in the same gap, has (0/−1) at 0.75 eV. That study's energy at a charge of 0 isn't plain r²SCAN's, whose self-interaction tends to spread a carrier. The trapped hole's energy is taken from its orbital, as calculated in the same structure without that carrier.", "At a charge of −1, it has 4 S at 2.39 to 2.46 Å, where In had 4 S at 2.42 to 2.51 Å.", "With self-interaction taken out, the study in r²SCAN traps a hole 0.75 eV from the valence-band top, at a charge of 0. Methods can differ by half an eV or more on such a carrier, even on one structure.", "These further numbers aren't settled. A state at a charge of 0 isn't counted, since a carrier is bound less than in r²SCAN with its self-interaction taken out. If it is counted, then by HSE06's own states, at 0 and −1, (0/−1) lies 0.37 eV above the valence-band top.", "No starting structure put a second hole into the first one's distortion, so a state with two may lie lower than any here, which would deepen its level or add one.", "HSE06 often makes so wide a gap too narrow, by a few tenths of an eV or, in the widest, by over 2 eV, so levels may lie further from one edge or both than is given, and one just inside the true gap may be missed."]}, "run_times": {"this_property": ["Our DFT code, r²SCAN single point, 2 runs (56 atoms): 15 s (2×2×2 k-mesh) and 24 s (3×3×3 k-mesh) on 16 vCPUs (AMD EPYC).", "Our DFT code, r²SCAN single point with band energies, 2 runs (56 atoms, 2×2×2 k-mesh): 33 s (bands at 11 k-points) and 68 s (bands at 36 k-points) on 16 vCPUs (AMD EPYC).", "Our DFT code, HSE06 single point with band energies (56 atoms, 4 k-points, bands at 2 k-points): 4.2 min on 32 vCPUs (AMD EPYC).", "Our DFT code, r²SCAN single point with band energies (56 atoms, 3×3×3 k-mesh, bands at 4 k-points): 26 s on 16 vCPUs (AMD EPYC).", "Our DFT code, r²SCAN DFPT Γ-point phonons, permittivity and Born charges with their ground state (56 atoms, 16 k-points, further k-points of its own for the field's response): 10 min on 16 vCPUs (AMD EPYC).", "pydefect, finite-size charge corrections, 18 runs: 2 to 4 s each on 4 vCPUs, summing to 47 s.", "Its runs, timed or not, include those on the perfect crystal, and the semilocal search for the defect's structures."]}}